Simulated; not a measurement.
{"series": "X–H + H′₂ → X–H′ + HH′ (X is the site's own atom), at the dangling bond that H191 leaves in a stack of amorphous HfO₂ on monolayer MoS₂, and in stacks of the same bonding, by the sheet's metal", "what_changes": "the sheet's metal", "about": "These values are gathered from the members' own records, and the series may have further members that aren't given here. A pair of members is compared in the methods that have both. The methods disagree on it if two put it in opposite orders, each by more than any stated margin, and it's otherwise too close to tell if one is within that margin. Signs are counted likewise. A percentage is null where the mean size is within the margin. Agreement between methods doesn't show that they're right.", "quantities": [{"quantity": "the barrier from the start, in eV", "methods_and_checks": ["Plane-wave PAW DFT, with waves that fade out about a cutoff of 510 eV and end at 561, the one k-point (¼, ¼, ¼) and 0.01 eV of Gaussian smearing. A learned potential proposed each route, and r²SCAN and HSE06 each relaxed its ends and its elastic band, unless a member's note says otherwise. The other hybrids are single points on HSE06's path, and the other functionals on r²SCAN's. Each member has its own lowest route, so the partner atoms can differ, as well as what the series changes. A route has a start and an end. Each is this route's own local minimum, with the reactants or the products side by side, and their lowest form can lie well under it. In this stack r²SCAN has rVV10 and HSE06 has D3(BJ), and the others have no dispersion. Against 10 measured activation energies of H₂'s reaction with dangling bonds and of the H's loss, with zero-point terms, HSE06 was 0.35 eV off on average (16% of their size). That missed our marks, but beat predicting no change between like cases. The others' mean misses were: HISS 0.36 eV (17%), r²SCAN 0.39 eV (18%). At the Si and Ge of a channel, its barriers counted from H₂ in the gas were on average 0.33 eV too low (21%), and its energies to free an H atom 0.48 eV too high (18%). Some of the measured barriers count from H₂ dissolved in the oxide, which could move that first error by 0.1 eV (6%) either way. Those are all in Si, SiGe, SiC or SiO₂, and no other material's, passivant's or step's energy was checked."], "members": [{"member": "Mo: a dangling bond on O, backed by three Hf, with monolayer MoS₂", "note": "The two paths differ in whether Hf52–O143 changes, so some of the functionals' spread may come from that.", "HSE06": 0.89, "HISS": 0.94, "r²SCAN": 0.93, "RPBE": 1.01}, {"member": "W: a dangling bond on O, backed by three Hf, with monolayer WS₂", "note": "In HSE06 and r²SCAN the program warned that an end may lie above its minimum, which would make the barrier from it too low. In HSE06 the path passes a well of at least 0.80 eV, so it is more than one step, and only one of its tops was climbed. In HSE06 the path dips at least 0.27 eV under its start on that side of the top, so the barrier from that dip is higher. In r²SCAN the path passes a well of at least 0.38 eV, so it is more than one step, and only one of its tops was climbed. In r²SCAN the path dips at least 0.28 eV under its end on that side of the top, so the barrier from that dip is higher.", "HSE06": 1.06, "HISS": 1.13, "r²SCAN": 1.04, "RPBE": 1.08}], "agreement": {"margin": 0.05, "all methods": {"on_each_member's_sign": {"agree": 2, "disagree": 0}, "on_each_pair's_order": {"agree": 1, "disagree": 0}}, "HISS against HSE06": {"on_each_member's_sign": {"agree": 2, "disagree": 0}, "on_each_pair's_order": {"agree": 1, "disagree": 0}, "mean_difference": 0.06, "mean_absolute_difference_as_percent_of_the_mean_size": 6.2, "mean_absolute_difference_in_changes_between_members_as_percent_of_their_mean_size": 11.8}, "r²SCAN against HSE06": {"on_each_member's_sign": {"agree": 2, "disagree": 0}, "on_each_pair's_order": {"agree": 1, "disagree": 0}, "mean_difference": 0.01, "mean_absolute_difference_as_percent_of_the_mean_size": 3.1, "mean_absolute_difference_in_changes_between_members_as_percent_of_their_mean_size": 35.3}, "RPBE against HSE06": {"on_each_member's_sign": {"agree": 2, "disagree": 0}, "on_each_pair's_order": {"agree": 1, "disagree": 0}, "mean_difference": 0.07, "mean_absolute_difference_as_percent_of_the_mean_size": 7.2, "mean_absolute_difference_in_changes_between_members_as_percent_of_their_mean_size": 58.8}}}, {"quantity": "the reverse barrier, in eV", "methods_and_checks": ["Plane-wave PAW DFT, with waves that fade out about a cutoff of 510 eV and end at 561, the one k-point (¼, ¼, ¼) and 0.01 eV of Gaussian smearing. A learned potential proposed each route, and r²SCAN and HSE06 each relaxed its ends and its elastic band, unless a member's note says otherwise. The other hybrids are single points on HSE06's path, and the other functionals on r²SCAN's. Each member has its own lowest route, so the partner atoms can differ, as well as what the series changes. A route has a start and an end. Each is this route's own local minimum, with the reactants or the products side by side, and their lowest form can lie well under it. In this stack r²SCAN has rVV10 and HSE06 has D3(BJ), and the others have no dispersion. Against 10 measured activation energies of H₂'s reaction with dangling bonds and of the H's loss, with zero-point terms, HSE06 was 0.35 eV off on average (16% of their size). That missed our marks, but beat predicting no change between like cases. The others' mean misses were: HISS 0.36 eV (17%), r²SCAN 0.39 eV (18%). At the Si and Ge of a channel, its barriers counted from H₂ in the gas were on average 0.33 eV too low (21%), and its energies to free an H atom 0.48 eV too high (18%). Some of the measured barriers count from H₂ dissolved in the oxide, which could move that first error by 0.1 eV (6%) either way. Those are all in Si, SiGe, SiC or SiO₂, and no other material's, passivant's or step's energy was checked."], "members": [{"member": "Mo: a dangling bond on O, backed by three Hf, with monolayer MoS₂", "note": "The two paths differ in whether Hf52–O143 changes, so some of the functionals' spread may come from that.", "HSE06": 0.79, "HISS": 0.82, "r²SCAN": 0.86, "RPBE": 0.93}, {"member": "W: a dangling bond on O, backed by three Hf, with monolayer WS₂", "note": "In HSE06 and r²SCAN the program warned that an end may lie above its minimum, which would make the barrier from it too low. In HSE06 the path passes a well of at least 0.80 eV, so it is more than one step, and only one of its tops was climbed. In HSE06 the path dips at least 0.27 eV under its start on that side of the top, so the barrier from that dip is higher. In r²SCAN the path passes a well of at least 0.38 eV, so it is more than one step, and only one of its tops was climbed. In r²SCAN the path dips at least 0.28 eV under its end on that side of the top, so the barrier from that dip is higher.", "HSE06": 1.06, "HISS": 1.13, "r²SCAN": 1.04, "RPBE": 1.08}], "agreement": {"margin": 0.05, "all methods": {"on_each_member's_sign": {"agree": 2, "disagree": 0}, "on_each_pair's_order": {"agree": 1, "disagree": 0}}, "HISS against HSE06": {"on_each_member's_sign": {"agree": 2, "disagree": 0}, "on_each_pair's_order": {"agree": 1, "disagree": 0}, "mean_difference": 0.05, "mean_absolute_difference_as_percent_of_the_mean_size": 5.4, "mean_absolute_difference_in_changes_between_members_as_percent_of_their_mean_size": 14.8}, "r²SCAN against HSE06": {"on_each_member's_sign": {"agree": 2, "disagree": 0}, "on_each_pair's_order": {"agree": 1, "disagree": 0}, "mean_difference": 0.025, "mean_absolute_difference_as_percent_of_the_mean_size": 4.9, "mean_absolute_difference_in_changes_between_members_as_percent_of_their_mean_size": 33.3}, "RPBE against HSE06": {"on_each_member's_sign": {"agree": 2, "disagree": 0}, "on_each_pair's_order": {"agree": 1, "disagree": 0}, "mean_difference": 0.08, "mean_absolute_difference_as_percent_of_the_mean_size": 8.6, "mean_absolute_difference_in_changes_between_members_as_percent_of_their_mean_size": 44.4}}}, {"quantity": "the reaction energy, in eV", "methods_and_checks": ["Plane-wave PAW DFT, with waves that fade out about a cutoff of 510 eV and end at 561, the one k-point (¼, ¼, ¼) and 0.01 eV of Gaussian smearing. A learned potential proposed each route, and r²SCAN and HSE06 each relaxed its ends and its elastic band, unless a member's note says otherwise. The other hybrids are single points on HSE06's path, and the other functionals on r²SCAN's. Each member has its own lowest route, so the partner atoms can differ, as well as what the series changes. A route has a start and an end. Each is this route's own local minimum, with the reactants or the products side by side, and their lowest form can lie well under it. In this stack r²SCAN has rVV10 and HSE06 has D3(BJ), and the others have no dispersion. Against 10 measured activation energies of H₂'s reaction with dangling bonds and of the H's loss, with zero-point terms, HSE06 was 0.35 eV off on average (16% of their size). That missed our marks, but beat predicting no change between like cases. The others' mean misses were: HISS 0.36 eV (17%), r²SCAN 0.39 eV (18%). At the Si and Ge of a channel, its barriers counted from H₂ in the gas were on average 0.33 eV too low (21%), and its energies to free an H atom 0.48 eV too high (18%). Some of the measured barriers count from H₂ dissolved in the oxide, which could move that first error by 0.1 eV (6%) either way. Those are all in Si, SiGe, SiC or SiO₂, and no other material's, passivant's or step's energy was checked."], "members": [{"member": "Mo: a dangling bond on O, backed by three Hf, with monolayer MoS₂", "note": "The two paths differ in whether Hf52–O143 changes, so some of the functionals' spread may come from that.", "HSE06": 0.09, "HISS": 0.12, "r²SCAN": 0.06, "RPBE": 0.09}, {"member": "W: a dangling bond on O, backed by three Hf, with monolayer WS₂", "note": "In HSE06 and r²SCAN the program warned that an end may lie above its minimum, which would make the barrier from it too low. In HSE06 the path passes a well of at least 0.80 eV, so it is more than one step, and only one of its tops was climbed. In HSE06 the path dips at least 0.27 eV under its start on that side of the top, so the barrier from that dip is higher. In r²SCAN the path passes a well of at least 0.38 eV, so it is more than one step, and only one of its tops was climbed. In r²SCAN the path dips at least 0.28 eV under its end on that side of the top, so the barrier from that dip is higher.", "HSE06": 0.0, "HISS": 0.0, "r²SCAN": 0.0, "RPBE": 0.0}], "agreement": {"margin": 0.05, "all methods": {"on_each_member's_sign": {"agree": 1, "disagree": 0, "too_close_to_tell": 1}, "on_each_pair's_order": {"agree": 1, "disagree": 0}}, "HISS against HSE06": {"on_each_member's_sign": {"agree": 1, "disagree": 0, "too_close_to_tell": 1}, "on_each_pair's_order": {"agree": 1, "disagree": 0}, "mean_difference": 0.015, "mean_absolute_difference_as_percent_of_the_mean_size": null, "mean_absolute_difference_in_changes_between_members_as_percent_of_their_mean_size": 33.3}, "r²SCAN against HSE06": {"on_each_member's_sign": {"agree": 1, "disagree": 0, "too_close_to_tell": 1}, "on_each_pair's_order": {"agree": 1, "disagree": 0}, "mean_difference": -0.015, "mean_absolute_difference_as_percent_of_the_mean_size": null, "mean_absolute_difference_in_changes_between_members_as_percent_of_their_mean_size": 33.3}, "RPBE against HSE06": {"on_each_member's_sign": {"agree": 1, "disagree": 0, "too_close_to_tell": 1}, "on_each_pair's_order": {"agree": 1, "disagree": 0}, "mean_difference": 0.0, "mean_absolute_difference_as_percent_of_the_mean_size": null, "mean_absolute_difference_in_changes_between_members_as_percent_of_their_mean_size": 0.0}}}, {"quantity": "the top's height over the separated reactants, with the site neutral, any molecule in the gas and any carrier at the band edge of the material that each member names, in eV", "methods_and_checks": ["Plane-wave PAW DFT, with waves that fade out about a cutoff of 510 eV and end at 561, the one k-point (¼, ¼, ¼) and 0.01 eV of Gaussian smearing. A learned potential proposed each route, and r²SCAN and HSE06 each relaxed its ends and its elastic band, unless a member's note says otherwise. The other hybrids are single points on HSE06's path, and the other functionals on r²SCAN's. Each member has its own lowest route, so the partner atoms can differ, as well as what the series changes. A route has a start and an end. Each is this route's own local minimum, with the reactants or the products side by side, and their lowest form can lie well under it. In this stack r²SCAN has rVV10 and HSE06 has D3(BJ), and the others have no dispersion. Against 10 measured activation energies of H₂'s reaction with dangling bonds and of the H's loss, with zero-point terms, HSE06 was 0.35 eV off on average (16% of their size). That missed our marks, but beat predicting no change between like cases. The others' mean misses were: HISS 0.36 eV (17%), r²SCAN 0.39 eV (18%). At the Si and Ge of a channel, its barriers counted from H₂ in the gas were on average 0.33 eV too low (21%), and its energies to free an H atom 0.48 eV too high (18%). Some of the measured barriers count from H₂ dissolved in the oxide, which could move that first error by 0.1 eV (6%) either way. Those are all in Si, SiGe, SiC or SiO₂, and no other material's, passivant's or step's energy was checked."], "members": [{"member": "Mo: a dangling bond on O, backed by three Hf, with monolayer MoS₂", "note": "The two paths differ in whether Hf52–O143 changes, so some of the functionals' spread may come from that.", "HSE06": 0.98, "HISS": 1.19, "r²SCAN": 1.1, "RPBE": 1.82}, {"member": "W: a dangling bond on O, backed by three Hf, with monolayer WS₂", "note": "In HSE06 and r²SCAN the program warned that an end may lie above its minimum, which would make the barrier from it too low. In HSE06 the path passes a well of at least 0.80 eV, so it is more than one step, and only one of its tops was climbed. In HSE06 the path dips at least 0.27 eV under its start on that side of the top, so the barrier from that dip is higher. In r²SCAN the path passes a well of at least 0.38 eV, so it is more than one step, and only one of its tops was climbed. In r²SCAN the path dips at least 0.28 eV under its end on that side of the top, so the barrier from that dip is higher.", "HSE06": 0.99, "HISS": 1.26, "r²SCAN": 1.01, "RPBE": 1.51}], "agreement": {"margin": 0.05, "all methods": {"on_each_member's_sign": {"agree": 2, "disagree": 0}, "on_each_pair's_order": {"agree": 0, "disagree": 1}}, "HISS against HSE06": {"on_each_member's_sign": {"agree": 2, "disagree": 0}, "on_each_pair's_order": {"agree": 0, "disagree": 0, "too_close_to_tell": 1}, "mean_difference": 0.24, "mean_absolute_difference_as_percent_of_the_mean_size": 24.4, "mean_absolute_difference_in_changes_between_members_as_percent_of_their_mean_size": null}, "r²SCAN against HSE06": {"on_each_member's_sign": {"agree": 2, "disagree": 0}, "on_each_pair's_order": {"agree": 0, "disagree": 0, "too_close_to_tell": 1}, "mean_difference": 0.07, "mean_absolute_difference_as_percent_of_the_mean_size": 7.1, "mean_absolute_difference_in_changes_between_members_as_percent_of_their_mean_size": null}, "RPBE against HSE06": {"on_each_member's_sign": {"agree": 2, "disagree": 0}, "on_each_pair's_order": {"agree": 0, "disagree": 0, "too_close_to_tell": 1}, "mean_difference": 0.68, "mean_absolute_difference_as_percent_of_the_mean_size": 69.0, "mean_absolute_difference_in_changes_between_members_as_percent_of_their_mean_size": null}}}]}